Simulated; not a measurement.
{"formula": "FeAl6", "space_group": "Cmcm", "property": "lattice thermal conductivity", "of": {"temperature_K": 600}, "method": {"name": "the phonons' Boltzmann equation with three-phonon, four-phonon and isotope scattering but none by electrons, and wave-like tunnelling between branches, on forces from r²SCAN", "program": "The DFT code, phono3py 4.13 and FourPhonon 1.3, with our own scripts for the force constants", "known_error": "In our test on six metals, against the lattice's part in published calculations that have the electrons' scattering, three came within 15% and three were about 2 to 4 times too high, and four carbides and nitrides that we checked for their high values were 4 to 9 times too high."}, "notes": ["The conductivity is a mean over directions, for the perfect lattice as it is at 0 K, whether or not that survives to this temperature.", "The force constants were fitted to the forces in 100 randomly displaced supercells, without the long-range forces of Born charges, which need a gap.", "In r²SCAN the crystal has no gap, or one of under 0.1 eV. Heat that electrons carry, which is most of a good metal's, is left out, and so is their scattering of phonons. In our test, InAs, InSb and black phosphorus, whose calculated gaps are under 0.1 eV, came within 13% of their measured conductivities. Cu, TiC and θ-TaN came within 15% of the lattice's part in published calculations that have that scattering, but W was 4 times as high. Al was about 2 to 3.5 times as high as published even without it.", "The strongest bonds set the cubic forces' share, which says little of a loosely held atom.", "The carriers' medians are weighted by the heat that each mode carries, and that of the free path needn't be the product of the other two. These medians follow whichever modes still carry the heat, so more scattering can raise them.", "Branches are counted from the lowest at each wavevector.", "The phonons' mesh has 630 wavevectors, and a listed mode's share of the heat is that of all its equivalent wavevectors together. The modes nearest Γ also stand for the longer waves that the mesh misses, so their shares, and those of the lowest frequencies, depend on the mesh. The four-phonon rates are sampled at random, so the lifetime and share of a mode that is scattered mostly that way can be far off.", "Tunnelling between branches is in the conductivity, and is left out of the shares of the heat and of the medians. Tunnelling isn't calculated again for any figure in grains, with one isotope or without four-phonon scattering.", "The grains' walls are taken to scatter every phonon.", "The heat capacity and the diffusivity too are the vibrations' alone.", "The supercells' electrons are smeared by 0.2 eV, which weakens any anomaly that comes from the Fermi surface.", "Wavevectors q are in the reciprocal axes of the conventional cell.", "The remaining notes are on the crystal's structure and ground state.", "r²SCAN puts the magnetic metals Cr, Fe and Co too low in energy beside many of their compounds, so one that has been made can seem unstable, most of all where that element is among its competing phases."], "caution": "Some of these results are doubtful; see the notes after them.", "structure": {"cell": {"a": 7.378, "b": 6.392, "c": 8.706}, "sites": [["Fe", "4c", 0, 0.0388, 0.25], ["Al", "8e", 0.1767, 0, 0], ["Al", "8f", 0, 0.353, 0.0988], ["Al", "8g", 0.1819, 0.7088, 0.25]], "relaxed_in": "r²SCAN", "starting_structure": "a calculated one from the Materials Project"}, "values": {"conductivity_W_per_m_K": 2.3, "conductivity_by_axis_W_per_m_K": {"a": 2.6, "b": 2.3, "c": 2.0}, "isotopically_pure_conductivity_W_per_m_K": 2.3, "conductivity_in_100_nm_grains_W_per_m_K": 2.1, "lattice_thermal_diffusivity_mm2_per_s": 0.84, "isochoric_heat_capacity_MJ_per_m3_K": 2.73, "heat_carriers": {"median_free_path_nm": 3.8, "median_speed_km_per_s": 3.7, "median_lifetime_ps": 0.99, "percent_of_heat_capacity_that_carries_half_the_heat": 1.4}, "frequency_below_which_heat_is_carried_cm-1": {"50%": 96, "90%": 272}, "percent_of_heat_by_frequency_cm-1": {"0 to 50": 20, "50 to 100": 33, "100 to 150": 18, "150 to 200": 10, "200 to 250": 6, "250 to 300": 6, "300 to 350": 4, "over 350": 3}, "percent_of_heat_by_branch": {"1": 13, "2": 24, "3": 22, "4": 6, "5": 5, "6": 4, "7 to 42": 27}, "modes_that_carry_the_most_heat": [{"branch": 3, "at": "q = (0, 1/9, 0)", "equivalent_wavevectors": 2, "frequency_cm-1": 46, "speed_km_per_s": 7.7, "lifetime_ps": 12, "percent_of_heat": 4.0}, {"branch": 3, "at": "q = (1/7, 1/9, 0)", "equivalent_wavevectors": 4, "frequency_cm-1": 68, "speed_km_per_s": 7.7, "lifetime_ps": 4.8, "percent_of_heat": 3.2}, {"branch": 3, "at": "q = (1/7, 0, 0)", "equivalent_wavevectors": 2, "frequency_cm-1": 54, "speed_km_per_s": 8.3, "lifetime_ps": 6.0, "percent_of_heat": 2.8}, {"branch": 3, "at": "q = (0, 0, 1/5)", "equivalent_wavevectors": 2, "frequency_cm-1": 55, "speed_km_per_s": 6.8, "lifetime_ps": 6.3, "percent_of_heat": 2.4}, {"branch": 2, "at": "q = (1/7, 1/9, 0)", "equivalent_wavevectors": 4, "frequency_cm-1": 43, "speed_km_per_s": 4.8, "lifetime_ps": 8.9, "percent_of_heat": 2.3}, {"branch": 2, "at": "q = (1/7, 1/9, 1/5)", "equivalent_wavevectors": 8, "frequency_cm-1": 55, "speed_km_per_s": 5.1, "lifetime_ps": 3.5, "percent_of_heat": 2.0}, {"branch": 1, "at": "q = (0, 1/9, 0)", "equivalent_wavevectors": 2, "frequency_cm-1": 27, "speed_km_per_s": 4.6, "lifetime_ps": 15, "percent_of_heat": 1.8}, {"branch": 2, "at": "q = (1/7, 0, 0)", "equivalent_wavevectors": 2, "frequency_cm-1": 29, "speed_km_per_s": 4.5, "lifetime_ps": 13, "percent_of_heat": 1.7}], "heat_capacity_weighted_anharmonic_linewidth_percent_of_frequency": 5.3, "cubic_forces_at_classical_thermal_displacements_percent_of_harmonic": 23, "four_phonon_percent_of_heat_carrying_phonons_scattering": 16, "tunnelling_percent_of_conductivity": 27}, "ground_state": {"method": "r²SCAN", "program": "dft", "energy_above_hull_meV_per_atom": 6, "magnetic_order": "none"}, "notes_on_the_results": {"notes": ["The conductivity would be 16% higher without four-phonon scattering, and unchanged in the relaxation-time approximation.", "Our own correction for the longest sound waves, which phono3py's mesh samples poorly, gives 8% of the conductivity.", "At 600 K its phonons are strongly damped. Heat then also shifts their frequencies, which is left out, and can change the value by a third or more.", "A separate calculation of its harmonic spectrum, by frozen waves, found no imaginary mode at its own wavevectors."]}, "run_times": {"this_property": ["Drawing of randomly displaced supercells: 2 s on 4 vCPUs (AMD EPYC).", "r²SCAN single point, 104 runs: from 16 s (42 atoms, 30 k-points) to 2.9 min (70 atoms, 48 k-points) on 16 vCPUs, summing to 1.7 h.", "phono3py and FourPhonon, phonon Boltzmann transport with three-phonon scattering and randomly sampled four-phonon processes, after a fit of force constants to given forces (14 atoms, 630 three-phonon q-points): 4.0 min on 16 vCPUs (AMD EPYC).", "Together these used 28 vCPU-hours."]}}